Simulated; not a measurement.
{"formula": "Ta4FePt", "space_group": "P4/mcc", "property": "magnetic ordering temperature, exchange couplings and magnons", "method": {"name": "r²SCAN linear response, with a classical Monte Carlo", "program": "The DFT code and UppASD 6.0.2"}, "notes": ["The spins are turned slightly, with all the electrons free to relax, and the energy is mapped on E = −Σ J e·e over pairs of unit vectors, so a positive J favours parallel spins.", "The Curie–Weiss temperature is much rougher than an ordering temperature, and can have the wrong sign where couplings compete.", "A coupling's neighbours are the number of such pairs that an atom of its first site has, on average.", "The values leave out spin–orbit coupling.", "The remaining notes are on the crystal's structure and ground state.", "r²SCAN puts the magnetic metals Cr, Fe and Co too low in energy beside many of their compounds, so one that has been made can seem unstable, most of all where that element is among its competing phases.", "r²SCAN can give a metal moments that are too large, or that the real one lacks, and can choose the wrong order."], "caution": "Some of these results are doubtful; see the notes after them.", "structure": {"cell": {"a": 6.263, "c": 5.082}, "sites": [["Ta", "8m", 0.1486, 0.3315, 0], ["Fe", "2a", 0, 0, 0.25], ["Pt", "2c", 0.5, 0.5, 0.25]], "relaxed_in": "r²SCAN", "starting_structure": "a calculated one from the Alexandria database"}, "values": {"curie_temperature_K": 202, "mean_field_temperature_K": 384, "curie_weiss_temperature_K": 384, "model_keeps_the_order": true, "magnon_bandwidth_meV": 460, "mean_spins_with_what_they_induce_μB": {"Fe": 0.77}, "chief_couplings": [{"pair": "Fe–Fe", "distance_Å": 2.54, "neighbours": 2, "J_meV": 32.5}, {"pair": "Fe–Fe", "distance_Å": 5.08, "neighbours": 2, "J_meV": 9.7}, {"pair": "Fe–Fe", "distance_Å": 6.26, "neighbours": 4, "J_meV": 3.4}, {"pair": "Fe–Fe", "distance_Å": 6.76, "neighbours": 8, "J_meV": -1.1}, {"pair": "Fe–Fe", "distance_Å": 7.62, "neighbours": 2, "J_meV": 2.8}]}, "ground_state": {"method": "r²SCAN", "program": "dft", "energy_above_hull_meV_per_atom": 95, "magnetic_order": "ferromagnetic"}, "notes_on_the_results": {"notes": ["In this calculation it is a metal. The moment on Ta (0.12 μB) counts as induced, and not as a spin. Induced moments are by Hirshfeld's partitioning.", "All of one atom's couplings add up to: Fe +99.4 meV. The model fades them out between 12 and 24 Å, and each sum is of the faded ones, though the chief couplings are given whole.", "In the model this order is stable against every small turn, so no spiral, canting or other order lies lower.", "Moments this small change their size as they turn, which the model leaves out, so the temperatures may be wrong by a factor of two or more.", "The magnons are from linear spin-wave theory without anisotropy, and the stiffness D of ħω = Dq² is 741 meV Å², the geometric mean of three principal values that run from 480 to 1800. That is an exchange stiffness A of 2.3 pJ/m. But the long waves depend too much on distant couplings for that to be given as a value. The higher magnons would be broadened by the electrons' spin flips. The model holds these small moments at a fixed size, so its magnons may be far off.", "The response is on a k-mesh of 432 points, with a smearing of 0.1 eV.", "A metal's distant couplings converge slowly. In our test on 142 metals of up to 16 atoms, by the force theorem, a k-mesh 1.5 times as fine, with the couplings faded out by 36 Å, changed the mean-field temperature by a median 1%. It changed those stiffnesses and magnon speeds that we would give as values by a median 3%, and one in ten by over 14%, and it reversed the order's stability against small turns in 9 of the metals."]}, "run_times": {"this_property": ["r²SCAN single point (12 atoms, 72 k-points, spin-polarised, light settings): 12 s on 4 vCPUs (AMD EPYC).", "r²SCAN single point with exchange couplings (12 atoms, 432 k-points, spin-polarised): 26 min on 8 vCPUs (Intel Xeon).", "UppASD, classical Heisenberg Monte Carlo temperature scan with the model's ground state and spin waves (2 spins and 590 couplings per cell, supercells of some thousands of spins): 4.4 min on 2 vCPUs (AMD EPYC).", "Together these used 3.7 vCPU-hours."]}}